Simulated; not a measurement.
{"formula": "LaBi6O4(PO4)4", "space_group": "P-1", "property": "band gap and magnetic moments under pressure", "method": {"name": "r²SCAN, from cells of slightly less and more volume with the shape and atoms relaxed, at 0 K", "program": "dft", "known_error": "In our tests of r²SCAN on nine mostly stiff crystals without moments, the gap's dE/d ln V was on average 1.0 eV from the measured one and its dE/dP 7 meV per GPa, though a soft crystal's error per GPa can be many times that, and those tests say nothing of a magnet's slopes."}, "notes": ["The slopes leave out spin–orbit coupling, which can change them.", "The remaining notes are on the crystal's structure and ground state.", "With spin–orbit coupling a gap in r²SCAN is usually too narrow, so it needn't be nearer the real one than the gap without.", "r²SCAN can choose the wrong magnetic order, or give one to a crystal that really has none."], "caution": "Some of these results are doubtful; see the notes after them.", "structure": {"cell": {"a": 6.983, "b": 7.673, "c": 9.196, "alpha": 106.37, "beta": 95.29, "gamma": 110.69}, "sites": [["La", "1a", 0, 0, 0], ["Bi", "2i", 0.172, 0.6916, 0.6585], ["Bi", "2i", 0.3421, 0.1337, 0.5102], ["Bi", "2i", 0.443, 0.804, 0.0865], ["P", "2i", 0.0458, 0.2681, 0.7513], ["P", "2i", 0.3517, 0.396, 0.2583], ["O", "2i", 0.0679, 0.8102, 0.4214], ["O", "2i", 0.1065, 0.8147, 0.1498], ["O", "2i", 0.1375, 0.2548, 0.2762], ["O", "2i", 0.139, 0.4959, 0.8121], ["O", "2i", 0.2156, 0.1826, 0.7583], ["O", "2i", 0.3056, 0.9199, 0.9173], ["O", "2i", 0.3479, 0.3154, 0.0842], ["O", "2i", 0.3668, 0.6092, 0.3085], ["O", "2i", 0.463, 0.985, 0.6413], ["O", "2i", 0.4701, 0.6193, 0.6413]], "relaxed_in": "r²SCAN", "starting_structure": "a guess, made by putting other elements into another crystal's structure, and relaxing or resizing it with learned potentials"}, "values": {"gap_slope_with_pressure_meV_per_GPa": -5.2, "gap_slope_with_log_volume_eV": 0.36, "least_direct_gap_slope_with_log_volume_eV": -0.38, "log_moment_slope_with_log_volume": null, "hydrostatic_bulk_modulus_GPa": 70.0}, "ground_state": {"method": "r²SCAN", "program": "dft", "energy_above_hull_meV_per_atom": 27, "band_gap_eV": 0.6, "band_gap_with_spin_orbit_eV": 0.42, "magnetic_order": "ferromagnetic", "kind_of_order_is_decided_in_this_method": false}, "notes_on_the_results": {"notes": ["With 2% less and more volume (steps of 0.02 in ln V), and the shape and atoms relaxed, in the same magnetic order, the pressure changes by +1.49 and −1.31 GPa, which is a bulk modulus of 70.0 GPa. Each 1% of volume changes a by 0.25%, b by 0.37% and c by 0.31%, and the angles too.", "The r²SCAN gap changes by −6 meV when squeezed and by +9 meV when stretched, so dE/d ln V is 0.36 eV and dE/dP is −5.2 meV per GPa.", "The least direct gap changes by +9 meV when squeezed and by −6 meV when stretched, so its dE/d ln V is −0.38 eV and its dE/dP is 5.4 meV per GPa.", "The moments are too weak for a slope, at 0.036 μB per atom. From the squeezed cell to the stretched one, the integral of the spin density's size is 0.036, 0.036 and 0.036 μB per atom.", "A slope of under 1 eV in the volume is within the method's error, so even its sign is unsure.", "The remaining notes are on the crystal's structure and ground state.", "The magnetic order is undecided, since a rougher run with opposed spins, which are slight within the atomic spheres, ended near or below parallel spins and wasn't followed up.", "Where a spin is spread over several atoms, as here, the gap in r²SCAN was typically about half of HSE06's in our tests."]}, "run_times": {"this_property": ["r²SCAN relaxation in a fixed cell, 11 runs (31 atoms, 100 k-points, spin-polarised): from 99 s (4 steps) to 4.1 min (9 steps) on 16 vCPUs (AMD EPYC), summing to 28 min.", "r²SCAN single point with band energies, 3 runs (31 atoms, 100 k-points, spin-polarised): from 61 s (bands at 54 k-points) to 76 s (bands at 78 k-points) on 16 vCPUs (AMD EPYC), summing to 3.4 min.", "Together these used 8.5 vCPU-hours."]}}